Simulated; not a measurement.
{"series": "dissociative adsorption, as the crystal changes (reaction: AsH₂C(CH₃)₃(g) → AsHC(CH₃)₃* + H*; face: (110); cover of the other sites: none; site: two bonded surface atoms)", "what_changes": "the crystal", "about": "These values are gathered from the members' own records, and the series may have further members that aren't given here. A pair of members is compared in the methods that have both. The methods disagree on it if two put it in opposite orders, each by more than any stated margin, and it's otherwise too close to tell if one is within that margin. Signs are counted likewise. A percentage is null where the mean size is within the margin. Agreement between methods doesn't show that they're right.", "quantities": [{"quantity": "the barrier from the lowest earlier minimum on the surface to the saddle, in eV", "methods_and_checks": ["Plane-wave PAW DFT on slabs in the DFT code, with no zero-point terms. A learned potential proposed the structures, r²SCAN+rVV10 converged them, and any other method is a single point on those. This sort of step missed our check against measurements. Against 3 measured activation energies of hydrides' and HCl's sticking on Si(001) and Ge(001), with zero-point terms added and the lowest of our mechanisms for each, r²SCAN+rVV10 was off by 0.33 eV on average (98% of their mean size), and too low in each. On the same structures the error was 0.26 eV (77%) in HSE06-D3(BJ), 0.21 eV (62%) in rev-vdW-DF2, 0.19 eV (57%) in RPBE. An apparent activation energy of sticking is only a rough measure of the saddle's energy from the gas. RPBE has no dispersion term, so can put a state that dispersion binds, as it does a large adsorbed molecule, far too high. The methods' agreement is therefore also counted without it."], "members": [{"member": "AlAs, at two bonded surface atoms (bare Al and bare As)", "note": "Its reaction energy is for the product in which AsHC(CH₃)₃ goes to the As atom and H to the Al atom, and its other values are for a path on which AsHC(CH₃)₃ goes to the Al atom and H to the As atom.", "r²SCAN+rVV10": 1.22, "HSE06-D3(BJ)": 1.29, "rev-vdW-DF2": 1.15, "RPBE": 1.15, "ωB97M-V": 1.56}, {"member": "AlSb, at two bonded surface atoms (bare Al and bare Sb)", "note": "In its lowest product a fragment is also bonded to a further atom of the surface, and other members may have missed such a form. Its reaction energy is for the product in which AsHC(CH₃)₃ goes to the Sb atom and H to the Al atom, and its other values are for a path on which AsHC(CH₃)₃ goes to the Al atom and H to the Sb atom.", "r²SCAN+rVV10": 1.26, "HSE06-D3(BJ)": 1.34, "rev-vdW-DF2": 1.18, "RPBE": 1.19, "ωB97M-V": 1.58}, {"member": "GaAs, at two bonded surface atoms (bare Ga and bare As)", "note": "Its reaction energy is for the product in which AsHC(CH₃)₃ goes to the As atom and H to the Ga atom, and its other values are for a path on which AsHC(CH₃)₃ goes to the Ga atom and H to the As atom.", "r²SCAN+rVV10": 1.21, "HSE06-D3(BJ)": 1.28, "rev-vdW-DF2": 1.16, "RPBE": 1.17, "ωB97M-V": 1.56}, {"member": "GaSb, at two bonded surface atoms (bare Ga and bare Sb)", "note": "Its reaction energy is for the product in which AsHC(CH₃)₃ goes to the Sb atom and H to the Ga atom, and its other values are for a path on which AsHC(CH₃)₃ goes to the Ga atom and H to the Sb atom.", "r²SCAN+rVV10": 1.26, "HSE06-D3(BJ)": 1.35, "rev-vdW-DF2": 1.2, "RPBE": 1.21, "ωB97M-V": 1.6}, {"member": "InAs, at two bonded surface atoms (bare In and bare As)", "r²SCAN+rVV10": 1.23, "HSE06-D3(BJ)": 1.31, "rev-vdW-DF2": 1.17, "RPBE": 1.11, "ωB97M-V": 1.59}, {"member": "InSb, at two bonded surface atoms (bare In and bare Sb)", "r²SCAN+rVV10": 1.33, "HSE06-D3(BJ)": 1.41, "rev-vdW-DF2": 1.25, "RPBE": 1.23, "ωB97M-V": 1.67}], "agreement": {"margin": 0.03, "all methods but RPBE": {"on_each_member's_sign": {"agree": 6, "disagree": 0}, "on_each_pair's_order": {"agree": 7, "disagree": 0, "too_close_to_tell": 8}}, "all methods": {"on_each_member's_sign": {"agree": 6, "disagree": 0}, "on_each_pair's_order": {"agree": 6, "disagree": 0, "too_close_to_tell": 9}}, "HSE06-D3(BJ) against r²SCAN+rVV10": {"on_each_member's_sign": {"agree": 6, "disagree": 0}, "on_each_pair's_order": {"agree": 9, "disagree": 0, "too_close_to_tell": 6}, "mean_difference": 0.0783, "mean_absolute_difference_as_percent_of_the_mean_size": 6.3, "mean_absolute_difference_in_changes_between_members_as_percent_of_their_mean_size": 17.3}, "rev-vdW-DF2 against r²SCAN+rVV10": {"on_each_member's_sign": {"agree": 6, "disagree": 0}, "on_each_pair's_order": {"agree": 7, "disagree": 0, "too_close_to_tell": 8}, "mean_difference": -0.0667, "mean_absolute_difference_as_percent_of_the_mean_size": 5.3, "mean_absolute_difference_in_changes_between_members_as_percent_of_their_mean_size": 29.3}, "ωB97M-V against r²SCAN+rVV10": {"on_each_member's_sign": {"agree": 6, "disagree": 0}, "on_each_pair's_order": {"agree": 7, "disagree": 0, "too_close_to_tell": 8}, "mean_difference": 0.342, "mean_absolute_difference_as_percent_of_the_mean_size": 27.3, "mean_absolute_difference_in_changes_between_members_as_percent_of_their_mean_size": 30.7}, "RPBE against r²SCAN+rVV10": {"on_each_member's_sign": {"agree": 6, "disagree": 0}, "on_each_pair's_order": {"agree": 7, "disagree": 0, "too_close_to_tell": 8}, "mean_difference": -0.075, "mean_absolute_difference_as_percent_of_the_mean_size": 6.0, "mean_absolute_difference_in_changes_between_members_as_percent_of_their_mean_size": 73.3}}}, {"quantity": "the largest rise on the whole way from the reactants to the products, any desorption included, in eV", "methods_and_checks": ["Plane-wave PAW DFT on slabs in the DFT code, with no zero-point terms. A learned potential proposed the structures, r²SCAN+rVV10 converged them, and any other method is a single point on those. This sort of step missed our check against measurements. Against 3 measured activation energies of hydrides' and HCl's sticking on Si(001) and Ge(001), with zero-point terms added and the lowest of our mechanisms for each, r²SCAN+rVV10 was off by 0.33 eV on average (98% of their mean size), and too low in each. On the same structures the error was 0.26 eV (77%) in HSE06-D3(BJ), 0.21 eV (62%) in rev-vdW-DF2, 0.19 eV (57%) in RPBE. An apparent activation energy of sticking is only a rough measure of the saddle's energy from the gas. RPBE has no dispersion term, so can put a state that dispersion binds, as it does a large adsorbed molecule, far too high. The methods' agreement is therefore also counted without it."], "members": [{"member": "AlAs, at two bonded surface atoms (bare Al and bare As)", "note": "Its reaction energy is for the product in which AsHC(CH₃)₃ goes to the As atom and H to the Al atom, and its other values are for a path on which AsHC(CH₃)₃ goes to the Al atom and H to the As atom.", "r²SCAN+rVV10": 1.22, "HSE06-D3(BJ)": 1.29, "rev-vdW-DF2": 1.15, "RPBE": 1.15, "ωB97M-V": 1.56}, {"member": "AlSb, at two bonded surface atoms (bare Al and bare Sb)", "note": "In its lowest product a fragment is also bonded to a further atom of the surface, and other members may have missed such a form. Its reaction energy is for the product in which AsHC(CH₃)₃ goes to the Sb atom and H to the Al atom, and its other values are for a path on which AsHC(CH₃)₃ goes to the Al atom and H to the Sb atom.", "r²SCAN+rVV10": 1.26, "HSE06-D3(BJ)": 1.34, "rev-vdW-DF2": 1.18, "RPBE": 1.19, "ωB97M-V": 1.58}, {"member": "GaAs, at two bonded surface atoms (bare Ga and bare As)", "note": "Its reaction energy is for the product in which AsHC(CH₃)₃ goes to the As atom and H to the Ga atom, and its other values are for a path on which AsHC(CH₃)₃ goes to the Ga atom and H to the As atom.", "r²SCAN+rVV10": 1.21, "HSE06-D3(BJ)": 1.28, "rev-vdW-DF2": 1.16, "RPBE": 1.17, "ωB97M-V": 1.56}, {"member": "GaSb, at two bonded surface atoms (bare Ga and bare Sb)", "note": "Its reaction energy is for the product in which AsHC(CH₃)₃ goes to the Sb atom and H to the Ga atom, and its other values are for a path on which AsHC(CH₃)₃ goes to the Ga atom and H to the Sb atom.", "r²SCAN+rVV10": 1.26, "HSE06-D3(BJ)": 1.35, "rev-vdW-DF2": 1.2, "RPBE": 1.21, "ωB97M-V": 1.6}, {"member": "InAs, at two bonded surface atoms (bare In and bare As)", "r²SCAN+rVV10": 1.23, "HSE06-D3(BJ)": 1.31, "rev-vdW-DF2": 1.17, "RPBE": 1.11, "ωB97M-V": 1.59}, {"member": "InSb, at two bonded surface atoms (bare In and bare Sb)", "r²SCAN+rVV10": 1.33, "HSE06-D3(BJ)": 1.41, "rev-vdW-DF2": 1.25, "RPBE": 1.23, "ωB97M-V": 1.67}], "agreement": {"margin": 0.03, "all methods but RPBE": {"on_each_member's_sign": {"agree": 6, "disagree": 0}, "on_each_pair's_order": {"agree": 7, "disagree": 0, "too_close_to_tell": 8}}, "all methods": {"on_each_member's_sign": {"agree": 6, "disagree": 0}, "on_each_pair's_order": {"agree": 6, "disagree": 0, "too_close_to_tell": 9}}, "HSE06-D3(BJ) against r²SCAN+rVV10": {"on_each_member's_sign": {"agree": 6, "disagree": 0}, "on_each_pair's_order": {"agree": 9, "disagree": 0, "too_close_to_tell": 6}, "mean_difference": 0.0783, "mean_absolute_difference_as_percent_of_the_mean_size": 6.3, "mean_absolute_difference_in_changes_between_members_as_percent_of_their_mean_size": 17.3}, "rev-vdW-DF2 against r²SCAN+rVV10": {"on_each_member's_sign": {"agree": 6, "disagree": 0}, "on_each_pair's_order": {"agree": 7, "disagree": 0, "too_close_to_tell": 8}, "mean_difference": -0.0667, "mean_absolute_difference_as_percent_of_the_mean_size": 5.3, "mean_absolute_difference_in_changes_between_members_as_percent_of_their_mean_size": 29.3}, "ωB97M-V against r²SCAN+rVV10": {"on_each_member's_sign": {"agree": 6, "disagree": 0}, "on_each_pair's_order": {"agree": 7, "disagree": 0, "too_close_to_tell": 8}, "mean_difference": 0.342, "mean_absolute_difference_as_percent_of_the_mean_size": 27.3, "mean_absolute_difference_in_changes_between_members_as_percent_of_their_mean_size": 30.7}, "RPBE against r²SCAN+rVV10": {"on_each_member's_sign": {"agree": 6, "disagree": 0}, "on_each_pair's_order": {"agree": 7, "disagree": 0, "too_close_to_tell": 8}, "mean_difference": -0.075, "mean_absolute_difference_as_percent_of_the_mean_size": 6.0, "mean_absolute_difference_in_changes_between_members_as_percent_of_their_mean_size": 73.3}}}, {"quantity": "the saddle's energy from the gas, in eV", "methods_and_checks": ["Plane-wave PAW DFT on slabs in the DFT code, with no zero-point terms. A learned potential proposed the structures, r²SCAN+rVV10 converged them, and any other method is a single point on those. This sort of step missed our check against measurements. Against 3 measured activation energies of hydrides' and HCl's sticking on Si(001) and Ge(001), with zero-point terms added and the lowest of our mechanisms for each, r²SCAN+rVV10 was off by 0.33 eV on average (98% of their mean size), and too low in each. On the same structures the error was 0.26 eV (77%) in HSE06-D3(BJ), 0.21 eV (62%) in rev-vdW-DF2, 0.19 eV (57%) in RPBE. An apparent activation energy of sticking is only a rough measure of the saddle's energy from the gas. RPBE has no dispersion term, so can put a state that dispersion binds, as it does a large adsorbed molecule, far too high. The methods' agreement is therefore also counted without it."], "members": [{"member": "AlAs, at two bonded surface atoms (bare Al and bare As)", "note": "Its reaction energy is for the product in which AsHC(CH₃)₃ goes to the As atom and H to the Al atom, and its other values are for a path on which AsHC(CH₃)₃ goes to the Al atom and H to the As atom.", "r²SCAN+rVV10": 0.05, "HSE06-D3(BJ)": -0.12, "rev-vdW-DF2": 0.15, "RPBE": 0.86, "ωB97M-V": 0.35}, {"member": "AlSb, at two bonded surface atoms (bare Al and bare Sb)", "note": "In its lowest product a fragment is also bonded to a further atom of the surface, and other members may have missed such a form. Its reaction energy is for the product in which AsHC(CH₃)₃ goes to the Sb atom and H to the Al atom, and its other values are for a path on which AsHC(CH₃)₃ goes to the Al atom and H to the Sb atom.", "r²SCAN+rVV10": 0.11, "HSE06-D3(BJ)": -0.08, "rev-vdW-DF2": 0.21, "RPBE": 0.91, "ωB97M-V": 0.37}, {"member": "GaAs, at two bonded surface atoms (bare Ga and bare As)", "note": "Its reaction energy is for the product in which AsHC(CH₃)₃ goes to the As atom and H to the Ga atom, and its other values are for a path on which AsHC(CH₃)₃ goes to the Ga atom and H to the As atom.", "r²SCAN+rVV10": 0.19, "HSE06-D3(BJ)": 0.02, "rev-vdW-DF2": 0.35, "RPBE": 1.1, "ωB97M-V": 0.51}, {"member": "GaSb, at two bonded surface atoms (bare Ga and bare Sb)", "note": "Its reaction energy is for the product in which AsHC(CH₃)₃ goes to the Sb atom and H to the Ga atom, and its other values are for a path on which AsHC(CH₃)₃ goes to the Ga atom and H to the Sb atom.", "r²SCAN+rVV10": 0.28, "HSE06-D3(BJ)": 0.09, "rev-vdW-DF2": 0.43, "RPBE": 1.16, "ωB97M-V": 0.56}, {"member": "InAs, at two bonded surface atoms (bare In and bare As)", "r²SCAN+rVV10": 0.29, "HSE06-D3(BJ)": 0.14, "rev-vdW-DF2": 0.41, "RPBE": 1.05, "ωB97M-V": 0.6}, {"member": "InSb, at two bonded surface atoms (bare In and bare Sb)", "r²SCAN+rVV10": 0.43, "HSE06-D3(BJ)": 0.26, "rev-vdW-DF2": 0.53, "RPBE": 1.18, "ωB97M-V": 0.7}], "agreement": {"margin": 0.03, "all methods but RPBE": {"on_each_member's_sign": {"agree": 3, "disagree": 2, "too_close_to_tell": 1}, "on_each_pair's_order": {"agree": 13, "disagree": 0, "too_close_to_tell": 2}}, "all methods": {"on_each_member's_sign": {"agree": 3, "disagree": 2, "too_close_to_tell": 1}, "on_each_pair's_order": {"agree": 11, "disagree": 2, "too_close_to_tell": 2}}, "HSE06-D3(BJ) against r²SCAN+rVV10": {"on_each_member's_sign": {"agree": 3, "disagree": 2, "too_close_to_tell": 1}, "on_each_pair's_order": {"agree": 14, "disagree": 0, "too_close_to_tell": 1}, "mean_difference": -0.173, "mean_absolute_difference_as_percent_of_the_mean_size": 77.0, "mean_absolute_difference_in_changes_between_members_as_percent_of_their_mean_size": 10.3}, "rev-vdW-DF2 against r²SCAN+rVV10": {"on_each_member's_sign": {"agree": 6, "disagree": 0}, "on_each_pair's_order": {"agree": 14, "disagree": 0, "too_close_to_tell": 1}, "mean_difference": 0.122, "mean_absolute_difference_as_percent_of_the_mean_size": 54.1, "mean_absolute_difference_in_changes_between_members_as_percent_of_their_mean_size": 18.6}, "ωB97M-V against r²SCAN+rVV10": {"on_each_member's_sign": {"agree": 6, "disagree": 0}, "on_each_pair's_order": {"agree": 13, "disagree": 0, "too_close_to_tell": 2}, "mean_difference": 0.29, "mean_absolute_difference_as_percent_of_the_mean_size": 128.9, "mean_absolute_difference_in_changes_between_members_as_percent_of_their_mean_size": 17.4}, "RPBE against r²SCAN+rVV10": {"on_each_member's_sign": {"agree": 6, "disagree": 0}, "on_each_pair's_order": {"agree": 12, "disagree": 1, "too_close_to_tell": 2}, "mean_difference": 0.818, "mean_absolute_difference_as_percent_of_the_mean_size": 363.7, "mean_absolute_difference_in_changes_between_members_as_percent_of_their_mean_size": 46.2}}}, {"quantity": "the adsorption energy, in eV", "methods_and_checks": ["Plane-wave PAW DFT on slabs in the DFT code, with no zero-point terms. A learned potential proposed the structures, r²SCAN+rVV10 converged them, and any other method is a single point on those. This sort of step missed our check against measurements. Against 3 measured activation energies of hydrides' and HCl's sticking on Si(001) and Ge(001), with zero-point terms added and the lowest of our mechanisms for each, r²SCAN+rVV10 was off by 0.33 eV on average (98% of their mean size), and too low in each. On the same structures the error was 0.26 eV (77%) in HSE06-D3(BJ), 0.21 eV (62%) in rev-vdW-DF2, 0.19 eV (57%) in RPBE. An apparent activation energy of sticking is only a rough measure of the saddle's energy from the gas. RPBE has no dispersion term, so can put a state that dispersion binds, as it does a large adsorbed molecule, far too high. The methods' agreement is therefore also counted without it."], "members": [{"member": "AlAs, at two bonded surface atoms (bare Al and bare As)", "note": "Its reaction energy is for the product in which AsHC(CH₃)₃ goes to the As atom and H to the Al atom, and its other values are for a path on which AsHC(CH₃)₃ goes to the Al atom and H to the As atom.", "r²SCAN+rVV10": -1.17, "HSE06-D3(BJ)": -1.42, "rev-vdW-DF2": -1.0, "RPBE": -0.29, "ωB97M-V": -1.21}, {"member": "AlSb, at two bonded surface atoms (bare Al and bare Sb)", "note": "In its lowest product a fragment is also bonded to a further atom of the surface, and other members may have missed such a form. Its reaction energy is for the product in which AsHC(CH₃)₃ goes to the Sb atom and H to the Al atom, and its other values are for a path on which AsHC(CH₃)₃ goes to the Al atom and H to the Sb atom.", "r²SCAN+rVV10": -1.15, "HSE06-D3(BJ)": -1.42, "rev-vdW-DF2": -0.97, "RPBE": -0.28, "ωB97M-V": -1.21}, {"member": "GaAs, at two bonded surface atoms (bare Ga and bare As)", "note": "Its reaction energy is for the product in which AsHC(CH₃)₃ goes to the As atom and H to the Ga atom, and its other values are for a path on which AsHC(CH₃)₃ goes to the Ga atom and H to the As atom.", "r²SCAN+rVV10": -1.02, "HSE06-D3(BJ)": -1.26, "rev-vdW-DF2": -0.81, "RPBE": -0.07, "ωB97M-V": -1.05}, {"member": "GaSb, at two bonded surface atoms (bare Ga and bare Sb)", "note": "Its reaction energy is for the product in which AsHC(CH₃)₃ goes to the Sb atom and H to the Ga atom, and its other values are for a path on which AsHC(CH₃)₃ goes to the Ga atom and H to the Sb atom.", "r²SCAN+rVV10": -0.98, "HSE06-D3(BJ)": -1.25, "rev-vdW-DF2": -0.77, "RPBE": -0.05, "ωB97M-V": -1.04}, {"member": "InAs, at two bonded surface atoms (bare In and bare As)", "r²SCAN+rVV10": -0.94, "HSE06-D3(BJ)": -1.18, "rev-vdW-DF2": -0.76, "RPBE": -0.05, "ωB97M-V": -1.0}, {"member": "InSb, at two bonded surface atoms (bare In and bare Sb)", "r²SCAN+rVV10": -0.9, "HSE06-D3(BJ)": -1.15, "rev-vdW-DF2": -0.72, "RPBE": -0.04, "ωB97M-V": -0.97}], "agreement": {"margin": 0.03, "all methods but RPBE": {"on_each_member's_sign": {"agree": 6, "disagree": 0}, "on_each_pair's_order": {"agree": 11, "disagree": 0, "too_close_to_tell": 4}}, "all methods": {"on_each_member's_sign": {"agree": 6, "disagree": 0}, "on_each_pair's_order": {"agree": 8, "disagree": 0, "too_close_to_tell": 7}}, "HSE06-D3(BJ) against r²SCAN+rVV10": {"on_each_member's_sign": {"agree": 6, "disagree": 0}, "on_each_pair's_order": {"agree": 12, "disagree": 0, "too_close_to_tell": 3}, "mean_difference": -0.253, "mean_absolute_difference_as_percent_of_the_mean_size": 24.7, "mean_absolute_difference_in_changes_between_members_as_percent_of_their_mean_size": 11.9}, "rev-vdW-DF2 against r²SCAN+rVV10": {"on_each_member's_sign": {"agree": 6, "disagree": 0}, "on_each_pair's_order": {"agree": 13, "disagree": 0, "too_close_to_tell": 2}, "mean_difference": 0.188, "mean_absolute_difference_as_percent_of_the_mean_size": 18.3, "mean_absolute_difference_in_changes_between_members_as_percent_of_their_mean_size": 14.4}, "ωB97M-V against r²SCAN+rVV10": {"on_each_member's_sign": {"agree": 6, "disagree": 0}, "on_each_pair's_order": {"agree": 12, "disagree": 0, "too_close_to_tell": 3}, "mean_difference": -0.0533, "mean_absolute_difference_as_percent_of_the_mean_size": 5.2, "mean_absolute_difference_in_changes_between_members_as_percent_of_their_mean_size": 12.9}, "RPBE against r²SCAN+rVV10": {"on_each_member's_sign": {"agree": 6, "disagree": 0}, "on_each_pair's_order": {"agree": 8, "disagree": 0, "too_close_to_tell": 7}, "mean_difference": 0.897, "mean_absolute_difference_as_percent_of_the_mean_size": 87.3, "mean_absolute_difference_in_changes_between_members_as_percent_of_their_mean_size": 31.7}}}, {"quantity": "the reaction energy, in eV", "methods_and_checks": ["Plane-wave PAW DFT on slabs in the DFT code, with no zero-point terms. A learned potential proposed the structures, r²SCAN+rVV10 converged them, and any other method is a single point on those. This sort of step missed our check against measurements. Against 3 measured activation energies of hydrides' and HCl's sticking on Si(001) and Ge(001), with zero-point terms added and the lowest of our mechanisms for each, r²SCAN+rVV10 was off by 0.33 eV on average (98% of their mean size), and too low in each. On the same structures the error was 0.26 eV (77%) in HSE06-D3(BJ), 0.21 eV (62%) in rev-vdW-DF2, 0.19 eV (57%) in RPBE. An apparent activation energy of sticking is only a rough measure of the saddle's energy from the gas. RPBE has no dispersion term, so can put a state that dispersion binds, as it does a large adsorbed molecule, far too high. The methods' agreement is therefore also counted without it."], "members": [{"member": "AlAs, at two bonded surface atoms (bare Al and bare As)", "note": "Its reaction energy is for the product in which AsHC(CH₃)₃ goes to the As atom and H to the Al atom, and its other values are for a path on which AsHC(CH₃)₃ goes to the Al atom and H to the As atom.", "r²SCAN+rVV10": -1.07, "HSE06-D3(BJ)": -1.33, "rev-vdW-DF2": -1.01, "RPBE": -0.14, "ωB97M-V": -1.11}, {"member": "AlSb, at two bonded surface atoms (bare Al and bare Sb)", "note": "In its lowest product a fragment is also bonded to a further atom of the surface, and other members may have missed such a form. Its reaction energy is for the product in which AsHC(CH₃)₃ goes to the Sb atom and H to the Al atom, and its other values are for a path on which AsHC(CH₃)₃ goes to the Al atom and H to the Sb atom.", "r²SCAN+rVV10": -1.03, "HSE06-D3(BJ)": -1.28, "rev-vdW-DF2": -0.96, "RPBE": -0.16, "ωB97M-V": -1.02}, {"member": "GaAs, at two bonded surface atoms (bare Ga and bare As)", "note": "Its reaction energy is for the product in which AsHC(CH₃)₃ goes to the As atom and H to the Ga atom, and its other values are for a path on which AsHC(CH₃)₃ goes to the Ga atom and H to the As atom.", "r²SCAN+rVV10": -1.0, "HSE06-D3(BJ)": -1.24, "rev-vdW-DF2": -0.84, "RPBE": 0.02, "ωB97M-V": -1.06}, {"member": "GaSb, at two bonded surface atoms (bare Ga and bare Sb)", "note": "Its reaction energy is for the product in which AsHC(CH₃)₃ goes to the Sb atom and H to the Ga atom, and its other values are for a path on which AsHC(CH₃)₃ goes to the Ga atom and H to the Sb atom.", "r²SCAN+rVV10": -0.94, "HSE06-D3(BJ)": -1.19, "rev-vdW-DF2": -0.77, "RPBE": 0.0, "ωB97M-V": -1.02}, {"member": "InAs, at two bonded surface atoms (bare In and bare As)", "r²SCAN+rVV10": -0.79, "HSE06-D3(BJ)": -1.02, "rev-vdW-DF2": -0.66, "RPBE": 0.06, "ωB97M-V": -0.87}, {"member": "InSb, at two bonded surface atoms (bare In and bare Sb)", "r²SCAN+rVV10": -0.55, "HSE06-D3(BJ)": -0.8, "rev-vdW-DF2": -0.45, "RPBE": 0.24, "ωB97M-V": -0.65}], "agreement": {"margin": 0.03, "all methods but RPBE": {"on_each_member's_sign": {"agree": 6, "disagree": 0}, "on_each_pair's_order": {"agree": 13, "disagree": 1, "too_close_to_tell": 1}}, "all methods": {"on_each_member's_sign": {"agree": 2, "disagree": 2, "too_close_to_tell": 2}, "on_each_pair's_order": {"agree": 11, "disagree": 1, "too_close_to_tell": 3}}, "HSE06-D3(BJ) against r²SCAN+rVV10": {"on_each_member's_sign": {"agree": 6, "disagree": 0}, "on_each_pair's_order": {"agree": 14, "disagree": 0, "too_close_to_tell": 1}, "mean_difference": -0.247, "mean_absolute_difference_as_percent_of_the_mean_size": 27.5, "mean_absolute_difference_in_changes_between_members_as_percent_of_their_mean_size": 5.3}, "rev-vdW-DF2 against r²SCAN+rVV10": {"on_each_member's_sign": {"agree": 6, "disagree": 0}, "on_each_pair's_order": {"agree": 14, "disagree": 0, "too_close_to_tell": 1}, "mean_difference": 0.115, "mean_absolute_difference_as_percent_of_the_mean_size": 12.8, "mean_absolute_difference_in_changes_between_members_as_percent_of_their_mean_size": 25.1}, "ωB97M-V against r²SCAN+rVV10": {"on_each_member's_sign": {"agree": 6, "disagree": 0}, "on_each_pair's_order": {"agree": 13, "disagree": 0, "too_close_to_tell": 2}, "mean_difference": -0.0583, "mean_absolute_difference_as_percent_of_the_mean_size": 6.9, "mean_absolute_difference_in_changes_between_members_as_percent_of_their_mean_size": 20.4}, "RPBE against r²SCAN+rVV10": {"on_each_member's_sign": {"agree": 2, "disagree": 2, "too_close_to_tell": 2}, "on_each_pair's_order": {"agree": 12, "disagree": 0, "too_close_to_tell": 3}, "mean_difference": 0.9, "mean_absolute_difference_as_percent_of_the_mean_size": 100.4, "mean_absolute_difference_in_changes_between_members_as_percent_of_their_mean_size": 43.8}}}]}